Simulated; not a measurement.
{"formula": "NiNb2O6", "space_group": "P4_2/mnm", "property": "pair of antisites", "of": {"defect": "Nb and Ni on each other's sites", "charge": 0}, "method": {"name": "r²SCAN+U (U = 2.4 eV on Ni) supercell, relaxed in a fixed cell", "program": "dft", "known_error": "It wasn't checked against measurement; in our tests larger cells changed it by up to 0.52 eV, and may change it by more where the two atoms aren't neighbours or leave their sites."}, "notes": ["Only the neutral defect was calculated, though in a crystal with a gap a charged one may cost less.", "The remaining notes are on the crystal's structure and ground state.", "In our tests on oxides of divalent Mn or Ni, the gap in r²SCAN with a U was mostly too narrow, by up to 1.8 eV.", "r²SCAN+U can choose the wrong magnetic order, or give one to a crystal that really has none."], "structure": {"cell": {"a": 4.733, "c": 9.098}, "sites": [["Ni", "2a", 0, 0, 0], ["Nb", "4e", 0, 0, 0.3315], ["O", "4f", 0.3097, 0.3097, 0], ["O", "8j", 0.2976, 0.2976, 0.3262]], "relaxed_in": "r²SCAN+U (U = 2.4 eV on Ni)", "starting_structure": "a calculated one from the Materials Project"}, "values": {"energy_to_exchange_two_nearby_atoms_eV": null}, "ground_state": {"method": "r²SCAN+U", "program": "dft", "energy_above_hull_meV_per_atom": 30, "magnetic_order": "antiferromagnetic"}, "notes_on_the_results": {"notes": ["Its energy isn't settled. The crystal itself has a lower form, into which the defect lets it relax. With both atoms back on their own sites, the supercell of 108 atoms relaxes to 6 meV per atom under the crystal, or 0.70 eV in all. There Nb has moved furthest, by 0.23 Å, and to within 0.1 Å the space group is P-1. In a supercell of 108 atoms that repeats every 10.3 Å, the calculation gave 0.61 eV for the exchange of Nb–Ni (3.02 Å). The swap is set against the supercell relaxed without it, which lies 0.70 eV under the undistorted crystal. A lone swap's energy in this crystal may be very different, so nothing here counts as a value. A learned potential (PET-OMat) finds the crystal itself ready to distort, as DFT does, so DFT started from the undistorted crystal. Other minima weren't looked for, and one may be lower.", "The remaining notes are on the crystal's structure and ground state.", "The crystal lies 30 meV per atom above another structure of this formula, a measured one (COD 2002316) in space group Pbcn."]}, "run_times": {"this_property": ["The learned potential PET-OMat, relaxations of a supercell with an antisite pair (108 atoms, 1 defect position): 69 s on 16 vCPUs (AMD EPYC).", "r²SCAN+U relaxation in a fixed cell, 2 runs (108 atoms, 8 k-points, spin-polarised): 3.2 min (7 steps) and 3.7 min (11 steps) on 16 vCPUs (Intel Xeon).", "r²SCAN+U single point, 5 runs (108 atoms, spin-polarised): from 1.9 min (8 k-points) to 2.4 min (12 k-points) on 16 vCPUs (Intel Xeon), summing to 11 min.", "r²SCAN+U single point, 2 runs (36 atoms, spin-polarised): 65 s (24 k-points) and 1.9 min (36 k-points) on 4 vCPUs (Intel Xeon).", "Together these used 5.2 vCPU-hours.", "Its runs, timed or not, include those on the perfect crystal."]}}